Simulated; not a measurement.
{"formula": "Rb4Ca3Br10", "space_group": "I4/mmm", "property": "refractive index and optical absorption", "method": {"name": "r²SCAN+rVV10 by independent particles, moved to HSE06's gap, without excitons, local fields, phonons or spin–orbit coupling", "program": "dft", "known_error": "In our tests on 54 crystals with direct gaps over 1.2 eV, it missed the refractive index measured below the gap by 3% on average, while Abbe numbers were about a quarter too high, and absorption near the edge was often only half the measured."}, "notes": ["The onsets rest on HSE06's gap, which is too narrow in such halides, and leave out excitons, which lower a real edge and so take back part of that error. In our tests on five, that gap lay from 1.5 eV under the measured edge of absorption to 0.3 above it.", "The remaining notes are on the crystal's structure and ground state.", "The gap of a halide in r²SCAN+rVV10 is typically 25 to 35% too narrow, by our tests."], "caution": "Some of these results are doubtful; see the notes after them.", "values": {"refractive_index_at_long_wavelengths": 1.69, "electronic_permittivity": 2.84, "refractive_index_at_589_nm": 1.71, "refractive_index_at_589_nm_by_polarisation": {"across c": 1.71, "along c": 1.72}, "birefringence_at_long_wavelengths": 0.003, "birefringence_at_589_nm": 0.003, "abbe_number": 34, "onset_of_direct_absorption_at_1_per_μm_eV": 5.6, "onset_above_band_gap_eV": 0.27, "onset_of_direct_absorption_at_10_per_μm_eV": 6.28, "direct_absorption_at_589_nm_per_μm": 0, "efficiency_of_an_ideal_solar_cell_0.5_μm_thick_by_direct_absorption_percent": 0.0}, "structure": {"cell": {"a": 5.613, "c": 39.38}, "sites": [["Rb", "4e", 0, 0, 0.3002], ["Rb", "4e", 0, 0, 0.431], ["Ca", "2a", 0, 0, 0], ["Ca", "4e", 0, 0, 0.1442], ["Br", "4c", 0, 0.5, 0], ["Br", "4e", 0, 0, 0.0715], ["Br", "4e", 0, 0, 0.2154], ["Br", "8g", 0, 0.5, 0.14]], "relaxed_in": "r²SCAN+rVV10", "starting_structure": "a calculated one from the Alexandria database"}, "ground_state": {"method": "r²SCAN+rVV10", "program": "dft", "energy_above_hull_meV_per_atom": 36, "magnetic_order": "none"}, "notes_on_the_results": {"notes": ["Every transition is moved up by 0.57 eV, which makes the least direct gap 5.57 eV, as in HSE06. The band gap in HSE06 is 5.33 eV, and without phonons nothing is absorbed between the two.", "The transition across r²SCAN+rVV10's least direct gap, at Γ, is allowed: its Kane energy 2|p|²/m is 3.51 eV, as a mean over polarisations (5.3 across c and 0.00 along c). That is summed over the 2 transitions within about 0.03 eV of the lowest. Another strong transition lies only 0.06 eV higher, and isn't counted.", "The polarisations' onsets lie close together: their spread, from where one reaches 1 per μm to where all do, is 0.05 eV.", "Up to 13 eV, the mean ε₂, smoothed by 0.1 eV, has peaks of 4.0 at 7.3 eV, 3.6 at 8.2 eV and 4.2 at 9.3 eV.", "Spin–orbit coupling, which is left out, narrows the band gap by 0.08 eV, and may move the onsets by as much."]}, "run_times": {"this_property": ["HSE06 single point with band energies (17 atoms, 25 k-points, bands at 4 k-points): 17 s on 16 vCPUs (AMD EPYC).", "r²SCAN+rVV10 single point with independent-particle optics (17 atoms, 25 k-points, 188 bands, k·p interpolation between the k-points): 92 s on 4 vCPUs (Intel Xeon).", "r²SCAN+rVV10 single point with independent-particle optics (17 atoms, 25 k-points, 1 k-point for the optics, 71 empty bands): 53 s on 4 vCPUs (Intel Xeon).", "Together these used 14 vCPU-minutes."]}}